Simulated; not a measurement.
{"formula": "CePt4B", "space_group": "P6/mmm", "property": "electric field gradients and quadrupole couplings", "method": {"name": "r²SCAN", "program": "our DFT code", "known_error": "In our tests on 74 crystals, none a known magnet or with a U, 83 quadrupole couplings lay typically 10% from the measured ones, but small ones can be far off, and in four salts with nearly degenerate d orbitals Fe's Mössbauer splittings were mostly 1.6 to 3 times too large."}, "notes": ["The gradients are for atoms at rest. Vzz is the tensor's principal value of largest size. A coupling is the size of eQVzz/h, for the isotope's tabulated quadrupole moment Q (Stone, IAEA, INDC(NDS)-0833, 2021). A site's number counts its element's sites in the structure's order. The gradients are calculated with harder PAW data than usual, which can change the gradients at elements other than Pt by about a tenth.", "Spin–orbit coupling is left out, which can move the gradients at and beside Ce and Pt. In our tests it moved some heavy elements' by next to nothing, and Bi's in Bi₂Se₃ by over half.", "The gradients are those of the magnetic state, whose order, uneven filling of the orbitals or slight distortion can give a site a gradient or an asymmetry that the structure's symmetry forbids. Where it makes a site's atoms differ, the largest is given. An NQR line leaves out the hyperfine field of that order, which would split it.", "The remaining notes are on the crystal's structure and ground state.", "r²SCAN leaves the 4f electron of trivalent Ce at the Fermi level, which can make an insulator a metal. A partly filled 4f shell has several states in r²SCAN, and a calculation can end in one that is up to 0.1 eV per atom above the lowest.", "r²SCAN can give a metal moments that are too large, or that the real one lacks, and can choose the wrong order."], "caution": "Some of these results are doubtful; see the notes after them.", "structure": {"cell": {"a": 5.464, "c": 7.665}, "sites": [["Ce", "1a", 0, 0, 0], ["Ce", "1b", 0, 0, 0.5], ["Pt", "2c", "1/3", "2/3", 0], ["Pt", "6i", 0.5, 0, 0.3], ["B", "2d", "1/3", "2/3", 0.5]], "relaxed_in": "r²SCAN", "starting_structure": "a calculated one from the Materials Project"}, "values": {"sites": {"Ce1": {"Vzz_1e21_V_per_m2": null}, "Ce2": {"Vzz_1e21_V_per_m2": null}, "B": {"Vzz_1e21_V_per_m2": -0.38, "asymmetry": 0.01, "isotope": "11B", "quadrupole_coupling_size_MHz": 0.369, "highest_NQR_line_MHz": 0.185}}}, "ground_state": {"method": "r²SCAN", "program": "our DFT code", "energy_above_hull_meV_per_atom": 19, "magnetic_order": "ferromagnetic", "kind_of_order_is_decided_in_this_method": false}, "notes_on_the_results": {"notes": ["In 10²¹ V/m², Vzz comes out as +7.27 (asymmetry 0.00) at Ce1 and +2.82 (asymmetry 0.02) at Ce2. That isn't given as a value, since the f shell may be partly filled, and this calculation can't be relied on for which of its orbitals are filled.", "By Löwdin's projections, Pt1's d orbitals hold 9.06 electrons, and dxy + dx²−y² − (dxz + dyz)/2 − dz² is +0.11, with z along the axis of Vzz; Pt2's d orbitals hold 8.87 electrons, and dxy + dx²−y² − (dxz + dyz)/2 − dz² is +0.13, with z along the axis of Vzz. These counts move charge from anions to cations, so they compare only between sites with like neighbours, and to about 0.03 electron. A positive imbalance makes Vzz more positive, but uneven p orbitals, which aren't counted, often outweigh it.", "The gradient at Pt1 and Pt2 is what is left of large parts that cancel. In our repeats of gradients over 0.3 × 10²¹ V/m² that passed our other checks, our DFT code's and VASP's sizes differed by over a quarter at 3 of 36 sites of Pd and 12 of 55 of Pt.", "At B, a coarser mesh of k-points may change the gradient by up to a quarter, or by 0.04 × 10²¹ V/m² where it is small.", "The remaining notes are on the crystal's structure and ground state.", "The magnetic order is undecided, since the lowest states are too close to rank with confidence.", "A further run with spin–orbit coupling ended with markedly other moments than the ground state's, which may or may not be the coupling's doing."]}, "run_times": {"this_property": ["Our DFT code, r²SCAN single point with electric field gradients, with its SCF unconverged (24 atoms, 480 k-points, spin-polarised, 800 eV cutoff): 44 min on 16 vCPUs (AMD EPYC).", "Our DFT code, r²SCAN single point with electric field gradients, 2 runs (24 atoms, spin-polarised, 800 eV cutoff): 8.0 min (224 k-points) and 14 min (480 k-points) on 16 vCPUs (AMD EPYC).", "Our DFT code, r²SCAN single point (24 atoms, 224 k-points, spin-polarised): 9.7 min on 32 vCPUs (AMD EPYC).", "Together these used 23 vCPU-hours."]}}